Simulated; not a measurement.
{"formula": "CsSrGaF6", "space_group": "P312", "property": "Bader charges", "method": {"name": "r²SCAN, with Bader's analysis of the density", "program": "our DFT code", "known_error": "In our tests on over 100 crystals, our DFT code's and VASP's mean charges of an element differed by 0.01 e in the median, and by about 0.3 e at most, in perchlorates, where our DFT code's match a calculation with all the electrons."}, "notes": ["A Bader charge is not an oxidation state: in a salt it's usually smaller, and in an alloy it also counts how the atoms share the space.", "Our own script averages the atoms' charges, and gives any maximum of the density on a bond between two like atoms of a non-metal or metalloid to those atoms.", "The remaining notes are on the crystal's structure and ground state.", "The gap of a halide in r²SCAN is typically 25 to 35% too narrow, by our tests."], "structure": {"cell": {"a": 5.936, "c": 6.143}, "sites": [["Cs", "1a", 0, 0, 0], ["Sr", "1d", "1/3", "2/3", 0.5], ["Ga", "1f", "2/3", "1/3", 0.5], ["F", "6l", 0.4112, 0.0622, 0.6769]], "relaxed_in": "r²SCAN", "starting_structure": "a calculated one from the Alexandria database"}, "values": {"mean_charges_e": {"Cs": 0.94, "Sr": 1.73, "Ga": 2.19, "F": -0.81}, "mean_basin_volumes_Å3": {"Cs": 38.3, "Sr": 18.1, "Ga": 6.5, "F": 17.3}}, "ground_state": {"method": "r²SCAN", "program": "our DFT code", "energy_above_hull_meV_per_atom": 67, "magnetic_order": "none"}, "notes_on_the_results": {"notes": ["The basins leave out 11% of the cell, where the density is under 0.001 electrons per bohr³."]}, "run_times": {"this_property": ["Our DFT code, r²SCAN single point with Bader charges (9 atoms, 294 k-points): 23 s on 4 vCPUs (Intel Xeon)."]}}